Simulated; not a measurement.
{"material": "amorphous Ta₆₆Bi₁₄La₁₂Zr₈ oxide", "nominal_atomic_percent": {"Bi": 4.38, "La": 3.75, "O": 68.75, "Ta": 20.62, "Zr": 2.5}, "how_its_cells_were_made": "The learned potential PET-MAD-S 1.6 cooled 6 melts of about 101 atoms (starting temperature 4300 to 4500 K) at 94 to 99 K/ps, with its pressure corrected to DFT's, to 45% of their starting temperature, and then to 300 K in a few ps. VASP, in r²SCAN+rVV10 without spin, then relaxed each glass's atoms and volume at 0 K. Springs kept the hot anions from pairing. So fast a quench leaves more disorder than a real glass has, and the composition may really crystallise or unmix.", "cell": "Number 5 of 6. One cell's values scatter about the glass's.", "atoms_in_the_cell": {"Bi": 4, "La": 4, "O": 68, "Ta": 20, "Zr": 3}, "structure": {"method": "A learned potential's quench, last relaxed in r²SCAN+rVV10 by our DFT code.", "cubic_cell_side_angstrom": 11.256, "positions_angstrom": {"Bi": [[9.29, 10.83, 8.86], [5.12, 8.49, 10.8], [9.89, 5.01, 1.85], [0.04, 8.99, 3.53]], "La": [[3.95, 1.49, 1.99], [2.21, 9.33, 8.45], [1.43, 3.75, 11.04], [7.59, 6.98, 4.24]], "O": [[1.87, 3.48, 6.85], [0.24, 8.76, 1.16], [5.03, 3.61, 3.01], [8.39, 2.85, 1.61], [5.36, 10.8, 1.96], [4.67, 1.38, 11.02], [5.92, 0.19, 5.98], [7.51, 8.87, 0.8], [0.56, 11.11, 8.25], [0.69, 5.9, 5.66], [6.08, 8.33, 2.84], [7.6, 3.85, 8.47], [10.41, 2.81, 11.12], [7.0, 7.69, 6.54], [1.14, 10.76, 2.76], [2.28, 1.89, 9.25], [3.22, 5.68, 5.85], [0.76, 1.38, 5.82], [4.04, 5.98, 2.9], [10.5, 1.07, 2.1], [9.74, 7.56, 4.99], [8.31, 6.53, 9.29], [3.22, 8.0, 10.19], [1.91, 10.09, 11.0], [2.88, 6.99, 7.82], [4.16, 10.61, 9.15], [3.65, 3.75, 0.69], [10.75, 2.44, 8.18], [7.43, 9.73, 8.82], [7.55, 10.52, 4.08], [8.61, 0.18, 6.79], [5.55, 5.23, 6.87], [5.68, 7.6, 8.81], [3.03, 0.71, 6.92], [4.54, 3.21, 5.73], [0.86, 8.72, 6.38], [2.2, 4.75, 9.15], [6.63, 4.63, 1.44], [4.03, 9.67, 4.23], [9.63, 8.09, 7.81], [8.55, 1.44, 10.0], [2.34, 7.58, 3.96], [3.68, 0.92, 4.36], [7.86, 0.23, 1.19], [1.78, 6.08, 0.63], [9.42, 1.66, 4.54], [3.32, 8.38, 1.58], [6.85, 1.82, 3.64], [10.72, 10.58, 4.74], [5.04, 7.02, 4.85], [6.54, 4.86, 4.47], [7.27, 2.55, 6.1], [10.47, 11.23, 11.12], [0.11, 6.17, 7.93], [10.39, 4.91, 9.76], [1.8, 1.42, 0.77], [0.36, 5.66, 3.0], [1.33, 2.15, 3.54], [5.24, 2.26, 8.32], [4.09, 9.2, 6.74], [8.87, 6.88, 2.19], [8.71, 4.59, 3.58], [10.25, 6.67, 0.23], [2.75, 4.14, 4.02], [9.42, 9.51, 2.44], [0.72, 7.83, 9.82], [5.05, 6.48, 0.25], [9.51, 8.68, 10.3]], "Ta": [[6.22, 3.47, 7.27], [7.8, 0.8, 5.26], [10.85, 7.46, 6.46], [7.52, 7.96, 8.3], [10.25, 6.85, 9.58], [9.36, 8.34, 0.94], [11.09, 0.98, 3.98], [4.65, 4.8, 4.73], [1.88, 5.37, 7.49], [9.24, 1.42, 0.66], [4.2, 8.12, 3.25], [7.04, 10.16, 2.25], [0.83, 11.08, 0.86], [1.06, 1.52, 7.71], [7.17, 3.53, 3.02], [4.79, 5.04, 1.37], [1.8, 7.86, 0.23], [4.22, 10.9, 5.76], [1.79, 5.82, 4.12], [4.07, 1.17, 9.35]], "Zr": [[4.69, 7.21, 6.89], [2.53, 2.38, 5.15], [9.37, 3.27, 9.33]]}}, "density": {"method": "The volume that VASP's r²SCAN+rVV10 gave after the learned potential's quench.", "known_error": "It was 4% from the measured density (root mean square) in 45 oxide glasses and dense films.", "g_per_cm3": 7.42}, "thermal_conductivity": {"method": "Calculated by the harmonic theory of Allen and Feldman, in r²SCAN+rVV10 without spin, by our plane-wave PAW DFT code. That relaxed the cell's atoms again at its volume, to 0.003 eV/Å, and found its force constants by perturbation theory, at 500 eV and Γ. They were interpolated to 4×4×4 wavevectors, with the long-ranged forces of the Born charges. A mode's diffusivity sums its couplings to the others by the heat flux, and we gave that sum's delta function a Gaussian's standard deviation of 1 meV, which is four spacings of the lower half of the modes. The modes have Bose–Einstein statistics, and the structure is frozen at every temperature. Anharmonicity, the long free paths of sound waves, any electrons' heat and a film's interfaces are left out.", "known_error": "It usually reads low, and it failed its check on films. For about 55 bulk oxide glasses at room temperature, it gave a median 0.8 of the measured value, and 0.65 to 1.1 for eight in ten. About a quarter of those were measured as diffusivities, which we multiplied by our own heat capacities. For 19 oxide and nitride films the median was 0.8 too, but that range was 0.5 to 1.6, and it predicted the changes between one laboratory's films no better than assuming none. In–Zn and In–Ga–Zn oxides read 0.45 to 0.75, and no oxide of Hf or Zr could be checked. Other temperatures are nearly unchecked, and the cold values can be much lower still, as Si₃N₄'s was at 100 K.", "at_300_k_w_per_m_k": 0.668, "along_x_y_and_z_at_300_k_w_per_m_k": [0.668, 0.671, 0.665], "by_temperature_w_per_m_k": {"100 K": 0.358, "150 K": 0.477, "200 K": 0.561, "250 K": 0.623, "300 K": 0.668, "400 K": 0.726, "500 K": 0.76, "600 K": 0.781}}, "dielectric_response": {"method": "Perturbation theory in r²SCAN+rVV10 by our DFT code, on a shifted 2×2×2 mesh, with the ions' part from the harmonic modes at Γ. One soft mode can dominate that part in a cell.", "known_error": "These weren't themselves checked against measurements. In 356 oxide cells both constants were a median 2% above those of a method in VASP, whose static constant erred by about 25% against measured oxides. That one was 1.6 to 1.8 times too high for five of nine films with much La or Zr, and only 0.4 to 0.6 of the four highest measured constants, those of Nb₂O₅, SrTa₂O₆, LaLuO₃ and a bismuth borate.", "electronic_dielectric_constant": 4.33, "static_dielectric_constant": 20.9, "mean_born_charges_e": {"Bi": 4.43, "La": 4.66, "O": -2.47, "Ta": 5.77, "Zr": 5.31}}, "run_times": ["r²SCAN+rVV10 relaxation, perturbation theory with a field and Allen–Feldman sums in our DFT code (99 atoms): 684 s on 16 vCPUs (AMD EPYC)."]}